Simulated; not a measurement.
{"formula": "Rb2LiBiCl6", "space_group": "Fm-3m", "property": "electric field gradients and quadrupole couplings", "method": {"name": "r²SCAN+rVV10", "program": "dft", "known_error": "In our tests on 74 crystals, 83 quadrupole couplings of various elements lay typically 10% from the measured ones, and within 25% four times in five, though small ones can be far off."}, "notes": ["The gradients are for atoms at rest. Vzz is the tensor's principal value of largest size. A coupling is the size of eQVzz/h, for the isotope's tabulated quadrupole moment Q (Stone, IAEA, INDC(NDS)-0833, 2021).", "Spin–orbit coupling is left out, which can move the gradients at and beside Bi. In our tests it moved some heavy elements' by next to nothing, and Bi's in Bi₂Se₃ by over half.", "The remaining notes are on the crystal's structure and ground state.", "Without spin–orbit coupling, the gap in r²SCAN+rVV10 of a compound of Pb, Bi or Po can be far wider than the real one, as it is in PbTe and Bi₂Te₃.", "With spin–orbit coupling a gap in r²SCAN+rVV10 is usually too narrow, so it needn't be nearer the real one than the gap without."], "structure": {"cell": {"a": 10.384}, "sites": [["Rb", "8c", 0.25, 0.25, 0.25], ["Li", "4a", 0, 0, 0], ["Bi", "4b", 0.5, 0.5, 0.5], ["Cl", "24e", 0.2418, 0, 0]], "relaxed_in": "r²SCAN+rVV10", "starting_structure": "a calculated one from the Materials Project"}, "values": {"sites": {"Rb": {"Vzz_1e21_V_per_m2": 0.0}, "Li": {"Vzz_1e21_V_per_m2": 0.0}, "Bi": {"Vzz_1e21_V_per_m2": 0.0}, "Cl": {"Vzz_1e21_V_per_m2": 9.18, "asymmetry": 0.0, "Vzz_axis": "along ⟨100⟩ (along its bonds to Bi and Li)", "isotope": "35Cl", "quadrupole_coupling_size_MHz": 18.1, "highest_NQR_line_MHz": 9.07}}}, "ground_state": {"method": "r²SCAN+rVV10", "program": "dft", "energy_above_hull_meV_per_atom": 23, "magnetic_order": "none"}, "notes_on_the_results": {"notes": ["Among the atoms of Cl, Vzz lies along 3 different directions.", "By Löwdin's projections, Cl's p orbital along the axis of Vzz holds 1.74 electrons, and the two across it 1.94 each on average. These counts move charge from anions to cations, so they compare only between sites with like neighbours, and to about 0.03 electron. In our tests an imbalance of under 0.2 electron followed the gradient poorly."]}, "run_times": {"this_property": ["r²SCAN+rVV10 single point with electric field gradients (10 atoms, 5×5×5 k-mesh): 18 s on 4 vCPUs (Intel Xeon).", "r²SCAN+rVV10 single point (10 atoms, 5×5×5 k-mesh): 15 s on 4 vCPUs (Intel Xeon).", "Together these used 2.2 vCPU-minutes."]}}